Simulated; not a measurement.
{"formula": "C18H18ClNO", "space_group": "P-1", "property": "band gap", "method": {"name": "HSE06, without phonons or spin–orbit coupling, but for the values that name the coupling", "program": "dft", "known_error": ""}, "notes": ["Coordinates of k are in the reciprocal axes of the conventional cell."], "structure": {"cell": {"a": 5.7, "b": 10.126, "c": 13.181, "alpha": 77.56, "beta": 86.25, "gamma": 77.4}, "sites": [["C", "2i", 0.0112, 0.2219, 0.4021], ["C", "2i", 0.0311, 0.8647, 0.6715], ["C", "2i", 0.069, 0.0832, 0.1515], ["C", "2i", 0.1246, 0.143, 0.2305], ["C", "2i", 0.1822, 0.1657, 0.4784], ["C", "2i", 0.204, 0.0893, 0.0596], ["C", "2i", 0.2377, 0.5538, 0.7858], ["C", "2i", 0.2367, 0.2373, 0.5527], ["C", "2i", 0.2952, 0.5775, 0.6799], ["C", "2i", 0.2992, 0.5513, 0.2826], ["C", "2i", 0.3198, 0.2077, 0.2159], ["C", "2i", 0.3539, 0.1831, 0.7405], ["C", "2i", 0.3597, 0.5719, 0.1773], ["C", "2i", 0.3963, 0.1559, 0.045], ["C", "2i", 0.4105, 0.4792, 0.8577], ["C", "2i", 0.4292, 0.1622, 0.631], ["C", "2i", 0.4542, 0.2143, 0.1236], ["C", "2i", 0.4733, 0.4764, 0.3538], ["H", "2i", -0.001, 0.9723, 0.6287], ["H", "2i", 0.0841, 0.9662, 0.8385], ["H", "2i", 0.0565, 0.5912, 0.8123], ["H", "2i", 0.0822, 0.5995, 0.5496], ["H", "2i", 0.1196, 0.5923, 0.3094], ["H", "2i", 0.1587, 0.0431, -0.0014], ["H", "2i", 0.2202, 0.8371, 0.6935], ["H", "2i", 0.1857, 0.1492, 0.7643], ["H", "2i", 0.2759, 0.0597, 0.4819], ["H", "2i", 0.3236, 0.2919, 0.7441], ["H", "2i", 0.3647, 0.2557, 0.2761], ["H", "2i", 0.3648, 0.4596, 0.9398], ["H", "2i", 0.408, 0.7968, 0.3935], ["H", "2i", 0.3963, 0.7337, 0.8873], ["H", "2i", 0.4266, 0.4578, 0.4359], ["H", "2i", 0.4743, 0.0522, 0.629], ["H", "2i", 0.4994, 0.1628, 0.9727], ["H", "2i", 0.4917, 0.1242, 0.796], ["O", "2i", 0.1321, 0.3588, 0.5559], ["N", "2i", 0.1198, 0.6492, 0.6051], ["Cl", "2i", 0.1436, 0.6657, 0.0872]], "relaxed_in": "r²SCAN+rVV10", "starting_structure": "a measured one from the Crystallography Open Database"}, "values": {"band_gap_eV": 3.84, "gap_type": "indirect, but nearly direct", "valence_top_at": "zone-boundary point k = (0, 0, 0.5)", "conduction_bottom_at": "Γ", "least_direct_gap_eV": 3.86, "least_direct_gap_at": "zone-boundary point k = (0, 0, 0.5)", "band_gap_with_spin_orbit_eV": 3.84}, "ground_state": {"method": "r²SCAN+rVV10", "program": "dft", "energy_above_hull_meV_per_atom": 192, "band_gap_eV": 3.06, "magnetic_order": "none"}, "notes_on_the_results": {"notes": ["At their nearest, the two edges' k-points lie 0.24 Å⁻¹ apart.", "Spin–orbit coupling doesn't change the gap in r²SCAN on this structure, and so is taken not to change HSE06's."]}, "run_times": {"this_property": ["HSE06 single point with band energies (78 atoms, 12 k-points, bands at 4 k-points): 68 s on 32 vCPUs (Intel Xeon).", "r²SCAN single point, 2 runs (78 atoms): 13 s (72 k-points) and 16 s (16 k-points) on 16 vCPUs.", "r²SCAN single point with band energies, 3 runs (78 atoms, 16 k-points): from 9 s (bands at 30 k-points) to 20 s (bands at 79 k-points) on 16 vCPUs, summing to 47 s.", "r²SCAN+SOC single point with band energies (78 atoms, 16 k-points, with a search for the band edges over many further k-points): 17 s on 16 vCPUs (AMD EPYC).", "Together these used 61 vCPU-minutes.", "Of these, the runs added for a study of the band edges with spin–orbit coupling (methods run: r²SCAN, r²SCAN+SOC) used 25 vCPU-minutes.", "A calculation may also rest on runs that weren't added for it."]}}